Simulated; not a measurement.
{"formula": "KSn2(PO4)3", "space_group": "R-3c", "property": "relaxed structure and formation energy", "method": {"name": "r²SCAN", "program": "dft", "known_error": "On oxides and halides in our tests, it missed measured formation enthalpies by 0.07 eV per atom and volumes by 1% on average. Its competing phases and elements may have used any of our builds. Put on one zero, their energies agreed within 0.13 meV per atom in nine of ten, but about one magnetic run in fifty ended in another state."}, "notes": ["A learned potential took the relaxation's first steps, and DFT finished it. No distortion of lower symmetry was looked for, except any that an order of spins or orbitals brings, so the crystal may be unstable against one.", "The values with spin–orbit coupling rest on a further run, with no atom moved. All the others leave it out.", "The hull is built from a list of measured and predicted phases of these elements, in the same method. Most of those were relaxed by a learned potential and then loosely by DFT, which in a few left the potential's cell as it was.", "A label such as O1 counts that element's sites, in the structure's order.", "The formation energy is relative to bcc K, grey Sn, black P (measured enthalpies usually start from red P or else from white P, which lies higher) and O₂ molecules.", "The gap in r²SCAN is typically 20 to 30% too narrow, by our tests."], "values": {"formation_energy_eV_per_atom": -2.285, "energy_above_hull_meV_per_atom": 8, "cohesive_energy_eV_per_atom": 5.15, "band_gap_eV": 4.16, "gap_is_direct": true, "least_direct_gap_eV": 4.16, "density_g_per_cm3": 3.73, "volume_Å3_per_atom": 13.88, "magnetic_order": "none", "formation_energy_with_spin_orbit_eV_per_atom": -2.282, "band_gap_with_spin_orbit_eV": 4.17, "least_direct_gap_with_spin_orbit_eV": 4.17, "dimensions_of_bonding": 3, "is_polar": false, "nearest_neighbours_Å": {"P–O": 1.53, "Sn–O": 2.02, "K–O": 2.77}, "neighbours": {"K": "12 O (6 at 2.77 and 6 at 3.43 Å)", "Sn": "6 O (3 at 2.02 and 3 at 2.03 Å) [SnO₆ octahedron, angles 84 to 96°]", "P": "4 O at 1.53 Å", "O1": "1 P at 1.53 Å, 1 Sn at 2.03 Å (P–O–Sn 152°) and 1 K at 2.77 Å", "O2": "1 P at 1.53 Å, 1 Sn at 2.02 Å (P–O–Sn 145°) and 1 K at 3.43 Å"}, "shortest_distances_of_other_pairs_Å": {"K–Sn": 3.58, "K–P": 3.64}, "lowest_mixture_of_other_formulas": [{"formula": "SnP2O7", "space_group": "P-1", "share_of_atoms": 0.556, "formation_energy_eV_per_atom": -2.238, "structure_is_from": "the Materials Project"}, {"formula": "KSnO(PO4)", "space_group": "Pna2_1", "share_of_atoms": 0.444, "formation_energy_eV_per_atom": -2.276, "structure_is_from": "the Materials Project"}], "energy_above_that_mixture_meV_per_atom": -30}, "measured": ["Measured on KSn2(PO4)3 (NASICON type, R-3): density 3.9443 g/cm³ (single crystal, 298 K, X-ray density, single-crystal X-ray diffraction).", "Measured on KSn2P3O12 (R-3): volume 13.13 Å³/atom (296 K, diffraction)."], "structure": {"cell": {"a": 8.552, "c": 23.658}, "sites": [["K", "6b", 0, 0, 0], ["Sn", "12c", 0, 0, 0.1513], ["P", "18e", 0.2883, 0, 0.25], ["O", "36f", 0.0252, 0.1944, 0.9035], ["O", "36f", 0.0556, 0.2188, 0.1984]], "relaxed_in": "r²SCAN", "before_relaxation": {"source": "a calculated one from the Materials Cloud three-dimensional crystals database, as copied in the data set Massive Atomic Diversity", "space_group": "R-3c", "cell": {"a": 8.58, "c": 23.656}, "sites": [["K", "6b", 0, 0, 0], ["Sn", "12c", 0, 0, 0.1513], ["P", "18e", 0.2887, 0, 0.25], ["O", "36f", 0.025, 0.1929, 0.9042], ["O", "36f", 0.056, 0.2197, 0.1979]]}}, "notes_on_the_results": {"notes": ["Through its 6 O, Sn shares corners with 6 P. Through its 4 O, P shares corners with 4 Sn. That count leaves out K.", "The crystal lies 8 meV per atom above another structure of this formula, a measured one (COD 2230978) in space group R-3. That structure has a formation energy of −2.293 eV per atom and 13.2 Å³ per atom, and is listed with 36 atoms in its primitive cell. On its own mesh of k-points, that structure's gap is 4.6 eV in r²SCAN.", "No moments survive from a start with parallel spins.", "The band gap is direct, at Γ."]}, "run_times": {"relaxation_and_ground_state": ["The learned potential PET-MAD, first guess at the structure, which DFT may not use (36 atoms): 14 s on 4 vCPUs (AMD EPYC).", "r²SCAN single point, 2 runs (36 atoms): 13 s (16 k-points) and 24 s (25 k-points, spin-polarised) on 4 vCPUs (AMD EPYC).", "r²SCAN single point (36 atoms, 108 k-points): 14 s on 16 vCPUs (AMD EPYC).", "r²SCAN relaxation (36 atoms, 25 k-points, 5 steps): 9 s on 16 vCPUs (AMD EPYC).", "r²SCAN single point with band energies (36 atoms, 25 k-points, bands at 28 k-points): 13 s on 16 vCPUs (AMD EPYC).", "r²SCAN single point with band energies (36 atoms, 25 k-points, bands at 3 k-points): 16 s on 4 vCPUs (AMD EPYC).", "r²SCAN+SOC single point with band energies (36 atoms, 16 k-points, bands at 7 k-points): 17 s on 16 vCPUs (AMD EPYC).", "Together these used 19 vCPU-minutes."]}}